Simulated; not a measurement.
{"formula": "ScGa3N4", "space_group": "Cm", "property": "Seebeck coefficient against doping and temperature", "of": {"carriers": "holes"}, "method": {"name": "Boltzmann equation at a constant relaxation time, on r²SCAN's bands with spin–orbit coupling", "program": "The DFT code and BoltzTraP2 26.3.1"}, "notes": ["BoltzTraP2 interpolated the bands from 313 k-points that symmetry leaves distinct, and misses further points near the edges by about 1 meV.", "Each mass is that of one parabolic band with as many holes and the same conductivity or Seebeck coefficient.", "The values without an axis are for grains of all orientations side by side. In so low a symmetry the axes are the conductivity's principal ones, which are found anew at each doping and temperature.", "While one sign of carrier conducts, the coefficient depends on how the relaxation time changes with energy, and not on its length. The second set of values has scattering in proportion to the density of states, which in doped crystals missed measurements by more, nearly always falling short, and sometimes had the wrong sign.", "Doping only moves the Fermi level in the static crystal's bands, which is crude at 10²¹ per cm³. Phonon drag and polarons are left out, and whether the crystal can be so doped or so heated isn't calculated.", "The remaining notes are on the crystal's structure and ground state.", "The gap in r²SCAN is typically 20 to 30% too narrow, by our tests."], "caution": "Some of these results are doubtful; see the notes after them.", "values": {"net_doping_per_cm3": [1e+18, 1e+19, 1e+20, 1e+21], "seebeck_coefficient_microvolt_per_K": {"300 K": [662, 465, 272, 114], "600 K": [760, 561, 364, 177], "900 K": [808, 609, 411, 218]}, "seebeck_coefficient_with_scattering_by_density_of_states_microvolt_per_K": {"300 K": [587, 390, 200, 58], "600 K": [688, 490, 294, 116], "900 K": [744, 546, 348, 159]}, "seebeck_coefficient_by_axis_microvolt_per_K": {"best conducting": {"300 K": [684, 486, 292, 122], "600 K": [771, 573, 376, 184], "900 K": [814, 616, 418, 222]}, "second": {"300 K": [650, 453, 261, 108], "600 K": [747, 549, 352, 166], "900 K": [793, 595, 397, 203]}, "third": {"300 K": [637, 440, 247, 98], "600 K": [751, 553, 357, 182], "900 K": [820, 622, 425, 237]}}, "conductivity_over_relaxation_time_1e18_per_ohm_m_s": {"300 K": [0.016, 0.16, 1.6, 14], "600 K": [0.013, 0.13, 1.3, 12], "900 K": [0.01, 0.1, 1.0, 9.6]}, "conductivity_over_relaxation_time_by_axis_1e18_per_ohm_m_s": {"best conducting": {"300 K": [0.02, 0.2, 2.1, 22], "600 K": [0.019, 0.19, 1.9, 19], "900 K": [0.016, 0.16, 1.6, 15]}, "second": {"300 K": [0.019, 0.19, 1.9, 16], "600 K": [0.015, 0.15, 1.4, 13], "900 K": [0.011, 0.11, 1.1, 9.8]}, "third": {"300 K": [0.0075, 0.075, 0.72, 5.3], "600 K": [0.0054, 0.054, 0.53, 4.6], "900 K": [0.0043, 0.043, 0.43, 4.0]}}, "fermi_level_below_the_valence_band_top_eV": {"300 K": [-0.13, -0.07, 0.0, 0.09], "600 K": [-0.33, -0.21, -0.09, 0.05], "900 K": [-0.55, -0.37, -0.19, 0.0]}, "conductivity_mass_in_electron_masses": {"300 K": [1.8, 1.8, 1.8, 2.0], "600 K": [2.1, 2.1, 2.2, 2.4], "900 K": [2.7, 2.7, 2.7, 2.9]}, "seebeck_mass_in_electron_masses": {"300 K": [3.7, 3.7, 3.8, 4.2], "600 K": [3.9, 3.9, 3.9, 3.9], "900 K": [3.8, 3.8, 3.8, 3.7]}, "highest_power_factor_over_relaxation_time_1e10_W_per_m_K2_s": {"300 K": 19, "600 K": 38, "900 K": 46}, "doping_at_that_power_factor_per_cm3": {"300 K": 8e+20, "600 K": 1e+21, "900 K": 1e+21}, "seebeck_coefficient_at_that_power_factor_microvolt_per_K": {"300 K": 129, "600 K": 177, "900 K": 218}, "gap_of_these_bands_eV": 2.58}, "structure": {"cell": {"a": 11.922, "b": 3.263, "c": 5.664, "beta": 118.33}, "sites": [["Sc", "2a", 0, 0, 0], ["Ga", "2a", 0.2433, 0, 0.9038], ["Ga", "2a", 0.4974, 0, 0.4916], ["Ga", "2a", 0.7493, 0, 0.4161], ["N", "2a", 0.057, 0, 0.7067], ["N", "2a", 0.3067, 0, 0.3015], ["N", "2a", 0.5645, 0, 0.242], ["N", "2a", 0.8014, 0, 0.8011]], "relaxed_in": "r²SCAN", "starting_structure": "an ordered model of a disordered alloy, made by putting other elements into a structure from the Materials Project or the Crystallography Open Database and relaxing it with the learned potential PET-OMat"}, "ground_state": {"method": "r²SCAN", "program": "dft", "energy_above_hull_meV_per_atom": 135, "magnetic_order": "none"}, "notes_on_the_results": {"notes": ["The bands have a gap of 2.58 eV, against a gap of 2.58 eV without spin–orbit coupling.", "Within 0.3 eV of their top, the valence bands have maxima at the zone-boundary point k = (0, 0, 0.5) (one valley, shared by 2 bands) and at Γ (one valley, 0.17 eV lower). Here k is in the reciprocal axes of the conventional cell. Valleys with a barrier of under 15 meV between them count as one.", "The highest power factor is sought among the dopings of 10¹⁷ to 10²¹ per cm³ that give the coefficient the carriers' own sign, and leave the Fermi level within 0.5 eV of the gap. At 600 and 900 K it is still rising at one of those limits."], "on_the_method": {"known_error": "In our only tests with gaps over 1 eV in r²SCAN, on three oxides and TiCoSb, whose gaps reach 2.2 eV, it fell short of all 14 measured coefficients, typically by a third."}}, "run_times": {"this_property": ["r²SCAN+SOC single point with band energies, 3 runs (8 atoms, 96 k-points): from 11 s (bands at 68 k-points) to 21 s (bands at 173 k-points) on 16 vCPUs (AMD EPYC), summing to 48 s.", "BoltzTraP2, band interpolation and Boltzmann transport (8 atoms, 16 bands, 313 irreducible k-points): 13 s on 4 vCPUs (AMD EPYC).", "BoltzTraP2, band interpolation and search for valleys (8 atoms, 16 bands, 313 irreducible k-points): 7 s on 4 vCPUs (AMD EPYC).", "Together these used 14 vCPU-minutes."]}}